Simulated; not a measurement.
{"formula": "Rb3Li2NpCl9", "space_group": "P-3m1", "property": "relaxed structure and formation energy", "method": {"name": "r²SCAN+U (U = 1 eV on Np)", "program": "dft", "known_error": "On 18 oxides and halides of Np and Pu in our tests, each left out of the fit of its elements' energies, it missed measured formation enthalpies by 0.04 eV per atom on average, but, partly against estimated enthalpies, it put some halides 0.05 to 0.27 too low."}, "notes": ["A learned potential took the relaxation's first steps, and DFT finished it. No distortion of lower symmetry was looked for, except any that an order of spins or orbitals brings, so the crystal may be unstable against one.", "The values with spin–orbit coupling rest on a further run, with no atom moved and the spins started along c. All the others leave it out.", "The hull is built from a list of measured and predicted phases of these elements, in the same method. Most of those were relaxed by a learned potential and then loosely by DFT, which in a few left the potential's cell as it was.", "The energies of the metals with a U, and of O₂, F₂ and Cl₂, each have a shift that is fitted to measured formation enthalpies.", "In our tests on halides, partly against estimated enthalpies, the method favoured trivalent Np too much, by up to 0.25 eV per atom, which bears on the energy above the hull.", "A label such as Rb1 counts that element's sites, in the structure's order.", "The formation energy is relative to bcc Rb, bcc Li, Np's fitted energy and Cl₂'s fitted energy.", "Our list of phases has no other structure of this formula, so none was compared.", "The moments on neptunium are the spins alone, without the orbital moment, which opposes the spin and is usually as large or larger. The real moments on neptunium, and their order, may be quite different, or they may vanish.", "Neptunium has no stable isotope, so this crystal is radioactive.", "The formation energy isn't corrected for spin–orbit coupling.", "In our tests on NpO₂ and PuO₂, the gap in r²SCAN+U was 0.9 to 1.4 eV too narrow (against the measured gaps in McCleskey et al., J. Appl. Phys. 113, 013515, 2013).", "r²SCAN+U can choose the wrong magnetic order, or give one to a crystal that really has none."], "caution": "Some of these results are doubtful; see the notes after them.", "structure": {"cell": {"a": 7.288, "c": 9.199}, "sites": [["Rb", "1a", 0, 0, 0], ["Rb", "2d", "1/3", "2/3", 0.286], ["Li", "2d", "1/3", "2/3", 0.8888], ["Np", "1b", 0, 0, 0.5], ["Cl", "3e", 0.5, 0, 0], ["Cl", "6i", 0.1678, 0.8322, 0.6647]], "relaxed_in": "r²SCAN+U (U = 1 eV on Np)", "before_relaxation": {"source": "a calculated one from the Alexandria database", "space_group": "P-3m1", "cell": {"a": 7.404, "c": 9.4}, "sites": [["Rb", "1a", 0, 0, 0], ["Rb", "2d", "1/3", "2/3", 0.2843], ["Li", "2d", "1/3", "2/3", 0.8938], ["Np", "1b", 0, 0, 0.5], ["Cl", "3e", 0.5, 0, 0], ["Cl", "6i", 0.1652, 0.8348, 0.6618]]}}, "values": {"formation_energy_eV_per_atom": -2.171, "energy_above_hull_meV_per_atom": 19, "band_gap_eV": 2.04, "gap_is_direct": false, "least_direct_gap_eV": 2.07, "density_g_per_cm3": 3.24, "volume_Å3_per_atom": 28.21, "magnetic_order": "ferromagnetic", "kind_of_order_is_decided_in_this_method": false, "net_moment_μB_per_formula_unit": 3.0, "band_gap_with_spin_orbit_eV": 2.03, "dimensions_of_bonding": 3, "is_polar": false, "nearest_neighbours_Å": {"Li–Cl": 2.34, "Np–Cl": 2.6, "Rb–Cl": 3.37}, "neighbours": {"Rb1": "12 Cl (6 at 3.64 and 6 at 3.74 Å) [RbCl₁₂ cuboctahedron]", "Rb2": "12 Cl (3 at 3.37, 6 at 3.67 and 3 at 4.06 Å) and 1 Li at 3.65 Å [RbCl₁₂ cuboctahedron]", "Li": "6 Cl (3 at 2.34 and 3 at 2.94 Å) [LiCl₆ octahedron, uneven bonds, angles 76 to 102°]", "Np": "6 Cl at 2.60 Å [NpCl₆ octahedron]", "Cl1": "2 Li at 2.34 Å (180° apart) and 4 Rb (2 at 3.37 and 2 at 3.64 Å)", "Cl2": "1 Np at 2.60 Å, 1 Li at 2.94 Å and 4 Rb (2 at 3.67, 1 at 3.74 and 1 at 4.06 Å)"}, "lowest_mixture_of_other_formulas": [{"formula": "Rb2NpCl6", "space_group": "P2_1/c", "share_of_atoms": 0.6, "formation_energy_eV_per_atom": -2.239, "structure_is_from": "Alexandria"}, {"formula": "RbLiCl2", "space_group": "Cmcm", "share_of_atoms": 0.267, "formation_energy_eV_per_atom": -2.145, "structure_is_from": "the Materials Project"}, {"formula": "LiCl", "space_group": "Fm-3m", "share_of_atoms": 0.133, "formation_energy_eV_per_atom": -2.059, "structure_is_from": "the Materials Project"}], "energy_above_that_mixture_meV_per_atom": 19}, "notes_on_the_results": {"notes": ["Another state ties with parallel spins, which are shown by convention.", "Through its 6 Cl, Li shares corners with 3 Li (Li–Cl–Li 180°) and 3 Np. Through its 6 Cl, Np shares corners with 6 Li. That count leaves out Rb.", "The magnetic order is undecided, since the lowest states are too close to rank with confidence. The spins lie 7.3 Å or more apart and hardly couple, so they would be paramagnetic at all but the lowest temperatures.", "The gap depends on the order: in r²SCAN+U and on the same k-points, another state, with opposed spins and no net moment, has a gap that is 0.05 eV wider.", "Occupations of the f shells' natural orbitals, out of 1 for each spin, with U = 1 eV on Np: Np, majority 1.00 × 3, 0.15 × 3, 0.00 and minority 0.10 × 3, 0.03 × 3, 0.00. These 5f orbitals are found without spin–orbit coupling, which would mix them, so the real states are combinations of them.", "The electrons with a U may settle in several states, and this is the lowest that a search found in this cell.", "The band gap is indirect, from Γ to M. Both edges of the gap belong to the majority spin. The least direct gap within one spin lies at A."]}, "run_times": {"relaxation_and_ground_state": ["The learned potential PET-OMat, first guess at the structure, which DFT may not use (15 atoms): 9 s on 4 vCPUs (AMD EPYC).", "r²SCAN+U single point, 11 runs: from 20 s (15 atoms, 18 k-points, light settings) to 3.1 min (15 atoms, 36 k-points, spin-polarised) on 4 vCPUs (Intel Xeon), summing to 11 min.", "r²SCAN+U single point, 2 runs (30 atoms, spin-polarised, light settings): 25 s (18 k-points) and 33 s (24 k-points) on 16 vCPUs (Intel Xeon).", "r²SCAN+U search for the lowest filling of the orbitals, 2 runs (15 atoms, 9 k-points, spin-polarised, light settings): 25 s to 2.9 min each on 4 vCPUs (Intel Xeon).", "r²SCAN+U relaxation, 4 runs (spin-polarised): from 64 s (15 atoms, 144 k-points, 2 steps) to 2.1 min (30 atoms, 72 k-points, 2 steps) on 16 vCPUs (Intel Xeon), summing to 5.8 min.", "r²SCAN+U single point with band energies, 2 runs (15 atoms, 144 k-points, spin-polarised): 27 s (bands at 11 k-points) and 31 s (bands at 24 k-points) on 16 vCPUs (Intel Xeon).", "r²SCAN+U single point with band energies (15 atoms, 18 k-points, bands at 11 k-points, spin-polarised): 53 s on 4 vCPUs (Intel Xeon).", "r²SCAN+U+SOC single point with band energies (15 atoms, 18 k-points, bands at 11 k-points): 67 s on 16 vCPUs (Intel Xeon).", "Together these used 3.4 vCPU-hours."]}}